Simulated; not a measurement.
{"formula": "NiCo(TeO3)2", "space_group": "C2", "property": "electric field gradients and quadrupole couplings", "method": {"name": "r²SCAN+U (U = 2.4 eV on Ni and 2.3 eV on Co)", "program": "our DFT code", "known_error": "In our tests on 74 crystals, none a known magnet or with a U, 83 quadrupole couplings lay typically 10% from the measured ones, but small ones can be far off, and in four salts with nearly degenerate d orbitals Fe's Mössbauer splittings were mostly 1.6 to 3 times too large."}, "notes": ["The gradients are for atoms at rest. Vzz is the tensor's principal value of largest size. A coupling is the size of eQVzz/h, for the isotope's tabulated quadrupole moment Q (Stone, IAEA, INDC(NDS)-0833, 2021). A site's number counts its element's sites in the structure's order.", "Spin–orbit coupling is left out, which can move the gradients at and beside Te. In our tests it moved some heavy elements' by next to nothing, and Bi's in Bi₂Se₃ by over half.", "The gradient at Ni is less sure than the known error says. In our repeats of gradients over 0.3 × 10²¹ V/m² that passed our other checks, our DFT code's and VASP's sizes differed by over a quarter at 17 of 48 sites of Ni and 12 of 44 of Ir, against 4% of all others.", "The gradients are those of the magnetic state, whose order, uneven filling of the orbitals or slight distortion can give a site a gradient or an asymmetry that the structure's symmetry forbids. Where it makes a site's atoms differ, the largest is given. An NQR line leaves out the hyperfine field of that order, which would split it.", "The remaining notes are on the crystal's structure and ground state.", "In our tests on oxides, the gap in r²SCAN with a U missed measured ones by 0.5 eV on average, and was about as often too wide as too narrow.", "r²SCAN+U can choose the wrong magnetic order, or give one to a crystal that really has none."], "caution": "Some of these results are doubtful; see the notes after them.", "values": {"sites": {"Ni": {"Vzz_1e21_V_per_m2": -0.87, "asymmetry": 0.38, "isotope": "61Ni", "quadrupole_coupling_size_MHz": 3.39, "highest_NQR_line_MHz": 1.74}, "Co": {"Vzz_1e21_V_per_m2": -4.41, "asymmetry": 0.83, "Vzz_axis": "at 50° to its shortest bond (to O)", "isotope": "59Co", "quadrupole_coupling_size_MHz": 44.8, "highest_NQR_line_MHz": 8.89}, "Te": {"Vzz_1e21_V_per_m2": -48.6, "asymmetry": 0.25}, "O1": {"Vzz_1e21_V_per_m2": 9.94, "asymmetry": 0.33, "isotope": "17O", "quadrupole_coupling_size_MHz": 6.16, "highest_NQR_line_MHz": 1.81}, "O2": {"Vzz_1e21_V_per_m2": 8.66, "asymmetry": 0.8, "isotope": "17O", "quadrupole_coupling_size_MHz": 5.36, "highest_NQR_line_MHz": 1.47}, "O3": {"Vzz_1e21_V_per_m2": 10.4, "asymmetry": 0.81, "isotope": "17O", "quadrupole_coupling_size_MHz": 6.44, "highest_NQR_line_MHz": 1.76}}}, "structure": {"cell": {"a": 9.413, "b": 6.586, "c": 5.826, "beta": 127.56}, "sites": [["Ni", "2a", 0, 0, 0], ["Co", "2b", 0, 0.5864, 0.5], ["Te", "4c", 0.2329, 0.1677, 0.7704], ["O", "4c", 0.0406, 0.2022, 0.7845], ["O", "4c", 0.071, 0.7484, 0.839], ["O", "4c", 0.2325, 0.443, 0.6734]], "relaxed_in": "r²SCAN+U (U = 2.4 eV on Ni and 2.3 eV on Co)", "starting_structure": "a calculated one from the Alexandria database"}, "ground_state": {"method": "r²SCAN+U", "program": "our DFT code", "energy_above_hull_meV_per_atom": 46, "magnetic_order": "ferrimagnetic"}, "notes_on_the_results": {"notes": ["By Löwdin's projections, Co's d orbitals hold 7.23 electrons, and dxy + dx²−y² − (dxz + dyz)/2 − dz² is −0.03, with z along the axis of Vzz. These counts move charge from anions to cations, so they compare only between sites with like neighbours, and to about 0.03 electron. A positive imbalance makes Vzz more positive, but uneven p orbitals, which aren't counted, often outweigh it.", "Where the asymmetry is near 1, Vzz's sign and axis say little.", "The remaining notes are on the crystal's structure and ground state.", "The electrons with a U may settle in several states, and this is the lowest that a search found in this cell."]}, "run_times": {"this_property": ["Our DFT code, r²SCAN+U single point with electric field gradients (10 atoms, 294 k-points, spin-polarised): 36 s on 16 vCPUs (AMD EPYC).", "Our DFT code, r²SCAN+U single point (10 atoms, 294 k-points, spin-polarised): 33 s on 16 vCPUs (AMD EPYC).", "Together these used 18 vCPU-minutes."]}}